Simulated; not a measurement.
{"step": "CCCCC* → CCCC* + C*", "face": "NiAl(110)", "about": "Part of a survey of atoms and small clusters of C, B, Si and P, some with N or O, which a precursor or co-reactant might leave in the thermal atomic layer deposition of NiAl on itself. The slab was cut from the crystal at rev-vdW-DF2's lattice (a = 2.881 Å), and is 6.2 Å thick, with its lowest 50% of atoms held and Al and Ni outermost. In rev-vdW-DF2 it had the lowest surface energy of 8 endings of 5 low-index faces that aren't polar, each in its smallest cell, at chemical potentials midway between those of the film's equilibria with its two neighbouring solids. In rev-vdW-DF2's tests of this slab with Cl, CO and an adatom, a finer k-mesh than the energies' moved an energy of adsorption by up to 0.02 eV (1.2%), a wider cell (where the site was the same) by 0.01 eV (1.1%), and more held layers by 0.04 eV (2.9%), where the percentages are of those energies' mean size.", "method": "Plane-wave PAW DFT in our DFT code. rev-vdW-DF2 made the structures and vibrations, from starts that learned potentials proposed, and r²SCAN+rVV10, optB88-vdW and RPBE are single points on those structures. optB88-vdW is close kin to rev-vdW-DF2, so their agreement shows little, and RPBE has no dispersion, so it binds large fragments too weakly. A star marks what is adsorbed. Each fragment is alone in its cell on a clean face, where a film that grows is crowded and rough. Energies are electronic, with no zero-point energy unless they say so. The slab is Al32Ni32, with its lowest 32 atoms held, in a cell of 0.94 nm² by 22.5 Å, with a dipole correction. Its k-mesh is 2×2 shifted for structures and 3×3 for energies, which are extrapolated from a Gaussian smearing of 0.2 eV. Each energy had a search for lower electronic states. rev-vdW-DF2's also tested for a magnet, and the other methods have spin only where it found one. Wavenumbers are with the slab held still, so by the reduced mass the stretch of a bond to one of its atoms is too low, by up to about half where that atom is much the lighter. Reactants and products are each at their lowest found, and apart, from runs that aren't among those timed here. Atoms count as bonded within 1.22 times the sum of their covalent radii plus 0.1 Å, and hollows of different stacking aren't told apart.", "search": "The learned potential PET-MAD began 18 scans and 40 guesses with the bonds half made, and refined the lowest, which it also tried at 24 other places. Another learned potential climbed from 32 copies of the lowest tops. DFT tried 3 of the lowest paths, and a lower one may exist. Moves between sites and conformers are taken to be faster than the step. One calculator jumped between all these structures, which is the likely cause of any warning on its trajectory's energy.", "known_errors": ["Against 15 barriers of small molecules on Ru, Rh, Ir and NiAl, derived from measurements (three are those of functionals that match molecular beams, one of them RPBE), the mean absolute error was 0.41 eV (46% of the mean size) in rev-vdW-DF2, 0.50 (55%) in r²SCAN+rVV10, 0.35 (39%) in optB88-vdW and 0.16 (18%) in RPBE. On average rev-vdW-DF2 put the 7 from the gas 0.56 eV (77%) too low, the 5 splittings on the surface 0.29 eV (31%) too low and the 3 recombinations 0.28 eV (22%) too high. In rev-vdW-DF2, 29 differences between them of over 0.2 eV (0.87 on average) were 58% off, and 86% had the right sign. So rev-vdW-DF2 missed our pass mark (0.2 eV and 25%, with differences under 50% off and 85% right in sign). RPBE met it. Trends between faces are barely tested. No measured case had a halogen, a precursor or a large ligand, or was on Mo or a silicide.", "No measured case had B, Si, P, a bare cluster or a C–C scission, and the error in an energy of formation grows with each atom.", "A random 162 steps were searched again on PET-MAD alone, about three times as hard and from another seed. In rev-vdW-DF2 its top was over 0.1 eV lower (about 14% of a typical barrier) in 24, and that much higher in 11. Only 10 of the lower ones were converged saddles that lead to the products, and those were at most 0.5 eV lower.", "As a test of the program alone, VASP made r²SCAN+rVV10 single points on the same structures for 1099 steps of smaller fragments without spin. Its barriers differed from our DFT code's by a mean 0.004 eV (0.6% of their mean size), and by at most 0.03."], "outcome": "The top is a saddle that was converged on DFT's forces, with a negative curvature along its mode. DFT relaxations from its two sides gave the structures before and after it. Those could stop at 0.05 eV/Å, so either may be a shelf and no true minimum.", "top_above_the_reactants_eV": {"rev-vdW-DF2": 1.59, "r²SCAN+rVV10": 1.54, "optB88-vdW": 1.56, "RPBE": 1.68, "range": "0.14 eV, 9% of their mean size (0.05 eV without RPBE)"}, "reaction_energy_eV": {"rev-vdW-DF2": 0.47, "r²SCAN+rVV10": 0.33, "optB88-vdW": 0.36, "RPBE": 0.58, "range": "0.25 eV, 57% of their mean size (0.14 eV without RPBE)", "signs": "agree"}, "rates": {"about": "By transition-state theory, at kT/h over the highest in free energy of the top and the two sides, with no tunnelling, diffusion or count of equivalent paths. Where two fragments meet, a constant is per site, and is to be multiplied by both coverages. The adsorbate's atoms vibrate harmonically on a rigid slab, with imaginary modes and those under 50 cm⁻¹ raised to that, which understates the entropy of what is loosely bound.", "°C": [200, 300, 400], "forward": {"rev-vdW-DF2_zero_point_change_to_the_top_eV": -0.03, "rev-vdW-DF2_prefactor_over_the_top_at_300_°C_per_s": "4.2e+12", "log10_rate_constant_per_s": {"rev-vdW-DF2": [-4.0, -1.1, 1.0], "r²SCAN+rVV10": [-3.5, -0.7, 1.3], "optB88-vdW": [-3.7, -0.9, 1.2], "RPBE": [-5.0, -1.9, 0.3], "range": [1.5, 1.2, 1.0], "range_without_RPBE": [0.5, 0.4, 0.3]}}, "backward": {"rev-vdW-DF2_zero_point_change_to_the_top_eV": -0.03, "rev-vdW-DF2_prefactor_over_the_top_at_300_°C_per_s": "9.8e+12", "log10_rate_constant_per_s": {"rev-vdW-DF2": [1.3, 3.4, 4.9], "r²SCAN+rVV10": [0.4, 2.6, 4.2], "optB88-vdW": [0.5, 2.7, 4.3], "RPBE": [1.6, 3.6, 5.0], "range": [1.2, 1.0, 0.8], "range_without_RPBE": [0.9, 0.8, 0.7]}}}, "in_rev-vdW-DF2": {"apart": {"CCCCC*": "C to 2 Al and 2 Ni (×2); C to 1 Al and 1 Ni (×2)", "C*": "C to 3 Al and 2 Ni", "CCCC*": "C to 2 Al and 1 Ni (×2); C to 1 Al and 1 Ni (×2)"}, "along_the_path": {"before": {"eV_against_the_top_on_the_structures_mesh": -1.49, "parting_C4–C5_Å": 1.34, "bonded": "C to 1 Al and 2 Ni; C to 1 Al (×3); C to 2 Al and 2 Ni"}, "top": {"eV_against_the_top_on_the_structures_mesh": 0.0, "parting_C4–C5_Å": 2.02, "bonded": "C to 1 Al and 2 Ni; C to 1 Al and 1 Ni; C to 1 Al; C to 2 Al and 1 Ni; C to 3 Al and 2 Ni"}, "after": {"eV_against_the_top_on_the_structures_mesh": -0.3, "parting_C4–C5_Å": 2.67, "bonded": "C to 1 Al and 2 Ni; C to 1 Al and 1 Ni; C to 1 Al; C to 2 Al and 1 Ni; C to 3 Al and 2 Ni"}}, "at_the_top": {"bonds_to_the_slab_Å": {"C1–Al(s)": [1.94], "C1–Ni(s)": [2.08, 2.1], "C2–Ni(s)": [2.14], "C2–Al(s)": [2.39], "C3–Al(s)": [2.23], "C4–Ni(s)": [1.87], "C4–Al(s)": [2.26, 2.44], "C5–Ni(s)": [1.83, 1.88], "C5–Al(s)": [2.0, 2.09, 2.52]}, "own_bonds_Å": {"C1–C2": 1.31, "C2–C3": 1.35, "C3–C4": 1.3}, "bader_charge_e": -3.42, "bader_charges_e": {"C1": -0.7, "C2": -0.41, "C3": -0.37, "C4": -0.39, "C5": -1.55}, "work_function_eV": {"clean": 4.89, "with_it": 4.92}, "d_band_centre_of_the_bonded_atoms_when_clean_eV": -1.53, "largest_move_of_a_slab_atom_Å": 0.46, "wavenumbers_cm-1": "358i 170 208 246 298 315 318 378 409 421 539 681 970 1602 1767", "structure_Å": "C1 0.00 0.00 1.26; C2 0.77 -1.02 1.57; C3 1.47 -2.14 1.81; C4 2.25 -3.13 1.46; C5 3.97 -2.73 0.48; Al(s) -1.28 0.94 0.13; Ni(s) -0.35 -1.47 -0.20; Ni(s) 1.40 0.72 -0.10; Al(s) 2.37 -1.53 -0.13; Al(s) 0.46 -3.88 -0.03; Ni(s) 2.89 -4.22 0.08; Al(s) 3.87 -2.71 -2.03; Al(s) 5.57 -3.87 0.08; Ni(s) 4.85 -1.22 -0.05"}}, "run_times": ["a search for a fragment's poses with the learned potential PET-MAD (69 atoms): 285 s on 16 vCPUs (AMD EPYC).", "a search for a step's saddles with the learned potential PET-MAD (69 atoms): 658 s on 16 vCPUs (AMD EPYC).", "rev-vdW-DF2 search for a saddle and its ends in our DFT code, with the learned potential PET-MAD choosing the steps, 2 runs (69 atoms): 234 to 487 s each on 16 vCPUs (AMD EPYC, Intel Xeon).", "rev-vdW-DF2 relaxation of a slab in our DFT code (64 atoms): 23 s on 16 vCPUs (AMD EPYC).", "rev-vdW-DF2 single point on a slab in our DFT code, with a search for lower electronic states, 3 runs (64 to 69 atoms): 11 to 148 s each on 16 vCPUs (AMD EPYC).", "r²SCAN+rVV10 single point on a slab in our DFT code, with a search for lower electronic states, 2 runs (64 to 69 atoms): 71 to 127 s each on 16 vCPUs (AMD EPYC, Intel Xeon).", "optB88-vdW single point on a slab in our DFT code, with a search for lower electronic states, 2 runs (64 to 69 atoms): 18 to 64 s each on 16 vCPUs (AMD EPYC, Intel Xeon).", "RPBE single point on a slab in our DFT code, with a search for lower electronic states, 2 runs (64 to 69 atoms): 17 to 55 s each on 16 vCPUs (AMD EPYC, Intel Xeon).", "searches for saddles and their ends with a learned potential, and not DFT (69 atoms): 16 s on one shared H100.", "rev-vdW-DF2 force constants of an adsorbate by finite differences in our DFT code (69 atoms): 645 s on 16 vCPUs (Intel Xeon)."]}